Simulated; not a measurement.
{"property": "capture of carriers at a defect's level", "host": "crystalline InGaZnO₄, with Ga and Zn ordered in rows", "formula": "InGaZnO4", "space_group": "P2/m", "defect": "N on a site of O next to Sn on a site of In", "symbol": "N_O–Sn_In", "level": "(+3/+2)", "lies_on": "site 1 of In's 2 kinds (6 O at a mean 2.19 Å in the crystal) and site 2 of O's 4 kinds (1 Ga and 3 In at a mean 2.15 Å in the crystal)", "method": "Every value is calculated by DFT, and not measured, in our plane-wave PAW DFT code. Each is under its method's name: the screened hybrid HSE06; DD-r²SCAN, which is r²SCAN with a share of 1/ε∞ = 0.247 of unscreened exact exchange; the middle-range hybrid HISS; or plain r²SCAN, whose gap is too narrow. The cell has 168 sites, on r²SCAN's lattice, with one mean-value k-point and smooth cutoffs centred on 510 eV (HSE06 and HISS) and 540 eV (DD-r²SCAN and r²SCAN). Each charge's start came from a search of many sites, shapes and spins in r²SCAN and HSE06, on an earlier build. HSE06 relaxed those starts. To find two states that a downhill path joins, one charge's structure is then given the other charge and relaxed. Each method relaxed both states at those spins, and followed each along the line through the minima, with closed shells kept unpolarised. Lower electronic states were searched for at both minima's structures, and not at the other points. The points take a looser SCF tolerance than the default, which moved a test's energy by under 0.2 meV. Where the carrier leaves its orbital on the defect, the difference of the two curves is extended as a straight line. Levels have Kumagai and Oba's correction (Phys. Rev. B 89, 195205), and count from that method's own band edges. The ions beyond the cell are added, as a second vibration that a point charge displaces, to the relaxation energies, Huang–Rhys factors, light, barriers and cross-sections. Cross-sections follow Alkauskas, Yan and Van de Walle (Phys. Rev. B 90, 075202), on each method's anharmonic curves. All take HSE06's electron–phonon coupling with the bands within 26 meV of the edge, uncorrected for the cell's charge, and a point charge's Sommerfeld factor at HSE06's harmonic mean mass. That analysis is by our own code. There is no spin–orbit coupling, dispersion term, vibrational entropy or narrowing of the gap by vibrations.", "lab_check": {"result": "This kind missed most of the marks that were set before it was compared with measurements. Only its levels passed. The figures are HSE06's, mostly for Si, Ge and GaN, and no gate oxide or silicon nitride was checked.", "levels": "Passed in HSE06 and DD-r²SCAN, and missed in the other two. 55 of 57 were found, and missed by 0.13 eV on average (10% of the gap), and by up to 0.67. DD-r²SCAN's missed by 0.13, HISS's by 0.18 and r²SCAN's by 0.28. Differences within a host missed by 0.14 eV, which is 90% of their mean size, though those over 0.2 eV had the right sign in 93% of pairs. The only three in oxides (Ga₂O₃ and ZnO) were all about 0.4 eV too shallow (34 to 71% of their depth). HSE06's gaps of GaN and AlN are 8% too narrow, and the other hybrids' 5 to 16% too wide. Oxides' gaps may be further off.", "relaxation_energies": "Missed. 20 were too large by 0.17 eV on average (53% of the measured mean), as an offset and not a factor, and the other hybrids' were larger still. In GaN about 0.07 eV of that comes from how the measured ones are defined. Changes within a host were good to 28%, and those over 0.1 eV had the right sign in 96% of pairs. Ten phonon energies were 37% too low, largely as they leave out the ions beyond the cell.", "light": "Missed. All 16 energies were too low, by 0.45 eV on average (17%; DD-r²SCAN's missed by 12% and HISS's by 11%) and by up to 1.3 in ZnO, though changes over 0.2 eV within a host all had the right sign. Ten widths in GaN were within 11% on average, but their order was unreliable.", "cross_sections": "Missed badly. 30 of 44 got a value. The 16 that release under three times their relaxation energy were off by a median factor of 10, and by up to 10⁵. The other 14 were off by a median factor of about 6,000, and by up to 10¹⁰ or more, nearly all too low, as were all 7 at attractive centres.", "barriers": "Missed. The cross-sections' own had a value for only 11, which missed by 0.02 eV on average, or as much as their size. Of the 16 classical barriers on the curves, 8 were under 0.1 eV, and the rest were 0.12 to 2.3 eV. So a high barrier or a small cross-section here doesn't show that the real capture is slow."}, "known_error": "A random sample, of 69 levels of 25 defects, was repeated in HSE06 in a cell about twice as large, at one k-point. In gaps over 2 eV the levels moved by 0.3% of the gap on average, the relaxation energies by 1.5% of their mean and the barriers by 5% of theirs. In narrower gaps those were 1.3%, 7% and 27%, the last mostly in a few cases. Cross-sections typically moved under twofold, but at worst by over 10⁵ (in Ge). By the later, fuller set of those repeats, about one in nine distances between the minima, and one in seven Huang–Rhys factors, moved by 10% or more. Searching 26 crossings in all coordinates changed their barriers by about 20% of their mean, and lowered 5 by over 0.1 eV. In a small cell, VASP's HSE06 repeated 172 sums of the two relaxation energies to 0.3% of their mean in the wider gaps, and to 0.5% in the narrower. In one more it ended in another electronic state, and was 55% higher. A barrier that rests on an extended curve is rough. Searching 61 defects again, with three times the random moves, found a lower state at 7 of their 183 stable charges (4%).", "definitions": "Q is the mass-weighted distance along the straight line from the higher charge's minimum (x = 0) to the lower's (x = 1). A charge's relaxation energy is its energy at the other's structure above its own minimum. Its phonon energy is from the cell's curvature along Q about that minimum, and its Huang–Rhys factor counts the phonons in its relaxation. A barrier on the curves is the least classical energy at which the two states meet, with the carrier at its band's edge. Tunnelling or a crossing off the line can make a real activation energy far lower, and a repulsive centre's field adds to it. Marcus's is (released − λ)²/4λ, for the mean relaxation energy λ, where the two are within twofold. A capture is inverted if it releases more than the final charge's relaxation energy. Light's energies are vertical ones, between the level and that band's edge. They're given where they lie in the gap and both charges keep the carrier on the defect, and don't show that it glows. A width is at half height, for a Gaussian. It takes one vibration along the line for all those in the cell, and so is narrower than they would give wherever soft and stiff ones both take part. A cross-section is for direct capture by many phonons alone, into one final structure, and is the coefficient over √(3kT/m), with the density-of-states mass. It leaves out capture through excited or hydrogen-like states, other vibrations, Auger capture and light, so a real one can be far larger. The carrier is taken to be in its band, though many oxides trap holes by themselves. A host's atom between the sites, with an empty site beside it, has sometimes just swung aside by about 1 Å, with its bonds whole. A small v is a vacancy.", "notes_with_values_in_HSE06_unless_they_name_another_method": ["Some of these results are doubtful; see the notes after them."], "band_gap_eV": {"HSE06": 3.02, "DD-r²SCAN": 4.08, "HISS": 4.04, "r²SCAN": 1.79}, "level_above_valence_band_eV": {"HSE06": 2.72, "DD-r²SCAN": 3.31, "HISS": 3.43, "r²SCAN": 1.67}, "distance_between_the_minima_u½Å": {"HSE06": 7.22, "DD-r²SCAN": 7.26, "HISS": 7.19, "r²SCAN": 7.31}, "longest_move_of_an_atom_Å": {"HSE06": 0.62, "DD-r²SCAN": 0.62, "HISS": 0.61, "r²SCAN": 0.62}, "part_of_each_relaxation_energy_from_ions_beyond_the_cell_eV": 0.26, "states": [{"charge": 3, "net_spin_μB": 1, "structure_in_HSE06": "One Sn lies 0.51 Å from a 6-fold site of In, with 6 O at 2.02 to 2.29 Å. One N lies between the sites, with 1 O at 1.37 Å, 1 Ga at 1.89 Å and 1 In at 2.28 Å. A 4-fold site of O is empty, 2.68 Å from the Sn and 1.47 Å from the N. Those two atoms are 3.85 Å apart. Of the host's other atoms, these have drawn apart: Ga–O from 1.89 to 2.47 Å.", "relaxation_energy_eV": {"HSE06": 1.35, "DD-r²SCAN": 1.47, "HISS": 1.56, "r²SCAN": 1.2}, "phonon_energy_meV": {"HSE06": 22, "DD-r²SCAN": 22, "HISS": 22, "r²SCAN": 21}, "Huang_Rhys_factor": {"HSE06": 54.0, "DD-r²SCAN": 59.0, "HISS": 64.0, "r²SCAN": 49.0}}, {"charge": 2, "net_spin_μB": 2, "structure_in_HSE06": "One Sn lies on a 6-fold site of In, with 5 O at 2.08 to 2.13 Å. One N lies between the sites, with 1 O at 1.37 Å, 1 Ga at 1.89 Å and 1 In at 2.30 Å. A 4-fold site of O is empty, 2.28 Å from the Sn and 1.55 Å from the N. Those two atoms are 3.49 Å apart. Of the host's other atoms, these have drawn apart: Ga–O from 1.89 to 2.52 Å.", "relaxation_is_a_rough_one_from_an_extended_curve_in": "HSE06, DD-r²SCAN, HISS and r²SCAN", "relaxation_energy_eV": {"HSE06": 0.96, "DD-r²SCAN": 1.21, "HISS": 1.31, "r²SCAN": 1.0}, "phonon_energy_meV": {"HSE06": 18, "DD-r²SCAN": 19, "HISS": 19, "r²SCAN": 17}, "Huang_Rhys_factor": {"HSE06": 42.0, "DD-r²SCAN": 53.0, "HISS": 58.0, "r²SCAN": 46.0}}], "electron_capture": {"reaction": "N_O–Sn_In(+3) + e⁻ → N_O–Sn_In(+2)", "centre": "attractive", "energy_released_eV": {"HSE06": 0.3, "DD-r²SCAN": 0.77, "HISS": 0.61, "r²SCAN": 0.12}, "barrier_rests_on_an_extended_curve_in": "HSE06, DD-r²SCAN, HISS and r²SCAN", "barrier_on_the_curves_eV": {"DD-r²SCAN": 0.07}, "Marcus's_barrier_eV": {"HSE06": 0.16, "DD-r²SCAN": 0.06, "HISS": 0.12, "r²SCAN": 0.22}, "absorbed_light_that_frees_the_carrier_eV": {"HSE06": 1.65, "DD-r²SCAN": 2.25, "HISS": 2.17, "r²SCAN": 1.32}, "doubts_on_the_cross_section": "A value over 1.7e-13 cm² passes what s-wave scattering allows at 300 K, so it only shows that the capture is very fast.", "direct_multiphonon_cross_section_at_300_K_cm²": {"HSE06": 4.6e-14, "DD-r²SCAN": 3e-12, "HISS": 1.6e-13, "r²SCAN": 1e-15}, "its_range_among_the_hybrids_in_decades": 1.8, "in_HSE06": {"coupling_eV_per_u½Å": 0.14, "coupling_taken_at": "N_O–Sn_In(+2)", "Sommerfeld_factor_at_300_K": 21.0, "coefficient_at_300_K_cm³_per_s": 1.1e-06, "cross_section_cm²": {"150 K": 8.6e-16, "450 K": 1.8e-13}, "its_activation_energy_near_300_K_eV": 0.11}}, "hole_capture": {"reaction": "N_O–Sn_In(+2) + h⁺ → N_O–Sn_In(+3)", "centre": "repulsive", "energy_released_eV": {"HSE06": 2.72, "DD-r²SCAN": 3.31, "HISS": 3.43, "r²SCAN": 1.67}, "barrier_on_the_curves_eV": {"r²SCAN": 0.08}, "Marcus's_barrier_eV": {"HSE06": 0.53, "DD-r²SCAN": 0.72, "HISS": 0.7, "r²SCAN": 0.07}, "emitted_light_eV": {"HSE06": 1.37, "DD-r²SCAN": 1.84, "HISS": 1.87, "r²SCAN": 0.47}, "its_width_at_0_K_eV": {"HSE06": 0.4, "DD-r²SCAN": 0.42, "HISS": 0.43}, "doubts_on_the_cross_section": "The coupling along the line is very weak, as it is where symmetry forbids it, so other vibrations, or a band just past the edge, may carry the capture. In r²SCAN the curves cross close to the minimum at which the coupling was taken, where a coupling that is linear in the move vanishes, so the cross-section may be off tenfold or more, mostly by being too small. A point charge overstates the repulsion of so heavy or weakly screened a carrier.", "direct_multiphonon_cross_section_at_300_K_cm²": {"HSE06": "under 1e-24", "DD-r²SCAN": "under 1e-24", "HISS": "under 1e-24", "r²SCAN": "under 1e-24"}, "in_HSE06": {"coupling_eV_per_u½Å": 0.0014, "coupling_taken_at": "N_O–Sn_In(+2)", "Sommerfeld_factor_at_300_K": 1.3e-06}}, "agreement_between_methods": {"the_level_lies": {"in the gap's upper half": "HSE06, DD-r²SCAN, HISS and r²SCAN"}, "the_lower_barrier_on_the_curves_is": {"the electron's": "HSE06, DD-r²SCAN and HISS", "the hole's": "r²SCAN"}, "the_electron's_capture_is": {"not inverted": "HSE06, DD-r²SCAN, HISS and r²SCAN"}, "the_hole's_capture_is": {"inverted": "HSE06, DD-r²SCAN, HISS and r²SCAN"}, "range_of_λ_among_the_hybrids_as_percent_of_its_mean": 21}, "atoms_in_HSE06": {"orbital_that_takes_the_carrier": "By Löwdin's projections at x = 0.5 and one k-point, which can make like atoms differ, it has 19% on Sn1 (mostly s), 7% on In2 (mostly s), 7% on O4 (mostly p) and 6% on O3 (mostly p), and 13% on the half of the atoms that is furthest from the defect.", "bonds_and_near_distances_that_change_most_Å_from_+3_to_+2": ["O7–Sn1 2.290 → 3.346", "O7–Ga2 3.000 → 2.190", "Sn1–N1 3.85 → 3.49", "Zn1–O11 2.238 → 2.352", "Zn2–O4 2.151 → 2.042", "Ga2–O12 1.832 → 1.928", "Zn3–O10 2.396 → 2.307"], "columns": "atom | place at x = 0, in Å from the defect's middle | move to x = 1, in Å | moments at x = 0 and 1, in μB | Bader charges likewise", "nearest_atoms": ["Sn1 | 1.55 0.56 1.39 | -0.14 -0.12 -0.44 | 0.00 0.32 | 2.52 2.06", "N1 | -1.25 -0.01 -1.19 | -0.04 0.03 -0.05 | 0.69 0.71 | -0.48 -0.48", "O1 | -2.09 0.56 -2.11 | -0.05 0.02 -0.04 | 0.17 0.19 | -0.84 -0.85", "Ga1 | -0.02 -0.76 -2.42 | 0.02 0.01 0.03 | 0.03 0.06 | 1.90 1.88", "O2 | 3.21 1.50 2.06 | -0.28 -0.17 -0.03 | 0.00 0.00 | -1.32 -1.33", "O3 | -0.32 1.25 1.81 | 0.03 0.06 0.06 | 0.00 0.09 | -1.29 -1.29", "O4 | 1.20 -1.41 1.80 | 0.13 -0.04 0.13 | 0.00 0.10 | -1.29 -1.29", "O5 | 1.42 2.19 0.06 | -0.03 0.11 -0.11 | 0.00 0.06 | -1.30 -1.30", "O6 | 2.91 -0.41 0.09 | 0.11 -0.11 -0.11 | 0.00 0.07 | -1.30 -1.30", "In1 | -2.07 0.44 0.89 | 0.04 0.01 0.01 | 0.01 0.04 | 1.96 1.93", "O7 | 1.48 0.49 3.68 | -0.08 -0.03 0.61 | 0.00 0.00 | -1.34 -1.34", "In2 | -0.36 -2.64 1.10 | 0.06 0.07 0.01 | 0.00 0.06 | 1.95 1.89", "O8 | -1.99 2.43 -0.17 | 0.01 0.01 0.01 | 0.01 0.01 | -1.32 -1.33", "O9 | -3.70 -0.57 -0.09 | 0.02 0.01 0.02 | 0.01 0.01 | -1.30 -1.30", "Zn1 | -0.30 1.36 3.92 | 0.01 0.01 -0.01 | 0.00 0.01 | 1.36 1.36", "Zn2 | 1.34 -1.48 3.94 | 0.01 0.00 0.03 | 0.00 0.01 | 1.36 1.36", "Zn3 | 1.36 2.27 -1.99 | 0.00 0.04 -0.08 | 0.00 0.01 | 1.38 1.37", "O10 | 1.27 2.26 -4.38 | 0.01 0.00 0.01 | 0.00 0.00 | -1.33 -1.33", "O11 | -0.15 1.37 6.16 | -0.06 0.05 0.10 | 0.00 0.00 | -1.33 -1.34", "Ga2 | 1.38 0.45 6.68 | 0.01 0.01 -0.19 | 0.00 0.00 | 1.96 1.99", "O12 | 1.40 0.44 8.51 | 0.00 0.00 -0.10 | 0.00 0.00 | -1.33 -1.33"]}, "curves_in_HSE06": {"columns": "x | Q in u½Å | the cell's energy in eV above its own minimum, of N_O–Sn_In(+3) | of N_O–Sn_In(+2). Brackets mark a point that the curve leaves out, as one charge's electrons are changing their state there or before it, and a dash one that wasn't obtained.", "points": ["-0.57 | -4.11 | 2.698 | (3.107)", "-0.47 | -3.41 | 1.477 | (1.887)", "-0.35 | -2.54 | 0.627 | (1.034)", "-0.29 | -2.06 | 0.359 | (0.762)", "0.00 | 0.00 | 0.000 | (0.354)", "0.17 | 1.20 | 0.054 | (0.333)", "0.33 | 2.41 | 0.174 | (0.310)", "0.50 | 3.61 | 0.331 | 0.243", "0.67 | 4.81 | 0.524 | 0.141", "0.83 | 6.01 | 0.768 | 0.045", "1.00 | 7.22 | 1.090 | 0.000", "1.31 | 9.47 | 2.062 | 0.280", "1.44 | 10.37 | 2.686 | 0.641", "1.60 | 11.52 | 3.825 | 1.472", "1.73 | 12.49 | 5.283 | 2.693"]}, "host_crystal": {"primitive_cell_Å": ["6.6346 0.0248 0.0275", "-1.6479 2.8543 0.0000", "1.6985 0.9806 8.6074"], "supercell_matrix": [[-2, -3, 1], [0, 3, -1], [-1, -3, -1]], "nearest_image_Å": 13.2, "means_over_directions_in_r²SCAN": {"optical_permittivity": 4.05, "static_permittivity": 11.9, "mean_longitudinal_optical_phonon_meV": 70}, "masses_of_one_band_and_valley_in_HSE06": {"electron": {"density_of_states": 0.25, "harmonic_mean": 0.25}, "hole": {"density_of_states": 2.1, "harmonic_mean": 1.7}}}, "notes_on_the_results": {"notes_with_values_in_HSE06_unless_they_name_another_method": ["In N_O–Sn_In(+3), N has left its site.", "N_O–Sn_In(+3) is never the lowest charge (a negative U), by at least 0.24 eV: +5 and +1 are equal at 0.91 eV from the valence band's edge, though their lowest states and its own aren't all on one kind of site.", "This N_O–Sn_In(+2) lies 1.49 eV above the lowest that was found at that charge, which lies on site 1 of In's 2 kinds (6 O at a mean 2.19 Å in the crystal) and site 4 of O's 4 kinds (3 In and 1 Zn at a mean 2.12 Å in the crystal). The level between the two charges' lowest states, which needs a change of site, is at 1.22 eV from the valence band's edge.", "In N_O–Sn_In(+2), N has left its site.", "N_O–Sn_In(+2) is never the lowest charge (a negative U), by at least 0.55 eV: +5 and +1 are equal at 0.91 eV from the valence band's edge, though their lowest states and its own aren't all on one kind of site.", "In the search for starts this pair at +3 and +2 lay above its separated parts at every Fermi level, so there it isn't bound, and would last only while they can't move.", "In HSE06, DD-r²SCAN, HISS and r²SCAN an atom moves by over 0.6 Å, so one straight vibration describes the change only roughly."]}, "run_times": ["HSE06 relaxation and search for lower electronic states in our DFT code, 4 runs (168 atoms): 27 to 61 s each on one H100.", "HSE06 in our DFT code: both charges' relaxations, the points of both curves, and the searches for lower electronic states (168 atoms): 304 s on one H100.", "HSE06 relaxation of the perfect supercell, and band edges in the primitive cell, in our DFT code (168 atoms): 20 s on one H200.", "HSE06 electron–phonon couplings with the band edges in our DFT code (168 atoms): 114 s on one H100.", "DD-r²SCAN in our DFT code: both charges' relaxations, the points of both curves, and the searches for lower electronic states (168 atoms): 391 s on one H100.", "DD-r²SCAN relaxation of the perfect supercell, and band edges in the primitive cell, in our DFT code (168 atoms): 27 s on one H200.", "HISS in our DFT code: both charges' relaxations, the points of both curves, and the searches for lower electronic states (168 atoms): 409 s on one H100.", "HISS relaxation of the perfect supercell, and band edges in the primitive cell, in our DFT code (168 atoms): 41 s on one H200.", "r²SCAN in our DFT code: both charges' relaxations, the points of both curves, and the searches for lower electronic states (168 atoms): 1,896 s on 32 vCPUs (AMD EPYC 9755).", "r²SCAN relaxation of the perfect supercell, and band edges in the primitive cell, in our DFT code (168 atoms): 18 s on 32 vCPUs (AMD EPYC)."]}